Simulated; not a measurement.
{"formula": "Mg3Hg2Se5", "space_group": "I-4m2", "property": "surface energy and band edges", "of": {"face": "(1 0 0)", "termination": "Mg3Hg2Se5, with Mg3Hg2Se5 at 2.13 Å beneath it as cut"}, "method": {"name": "r²SCAN+rVV10 on a slab, with HSE06 for the band edges that are marked so", "program": "dft", "known_error": "In our tests on ten faces, ionisation energies were on average 0.4 eV off in HSE06 and 0.8 in r²SCAN, and up to 1.1 and 1.7 too low (MgO), and seven faces' affinities 0.3 and 0.4 eV off on average, and up to 0.9 and 1.2; the surface energy is untested."}, "notes": ["The band edges are the crystal's own, and leave out the face's states in the gap.", "The cut breaks 4.7 Mg–Se (2.56 to 2.58 Å) and 3.1 Hg–Se (2.65 to 2.66 Å) bonds per nm², for the two new faces together.", "The slab is bare and stoichiometric. A learned potential (PET-OMat) chose its cut and starting positions, from which r²SCAN+rVV10 relaxed it, with its middle held. A reconstruction may have been missed.", "The values leave out spin–orbit coupling.", "The remaining notes are on the crystal's structure and ground state.", "Without spin–orbit coupling, a narrow gap in r²SCAN+rVV10 of a compound of Sb, Te, Hg or Tl can be too wide as well as too narrow."], "structure": {"cell": {"a": 4.264, "c": 29.909}, "sites": [["Mg", "2a", 0, 0, 0], ["Mg", "4e", 0, 0, 0.4035], ["Hg", "4e", 0, 0, 0.1972], ["Se", "2c", 0, 0.5, 0.25], ["Se", "4f", 0, 0.5, 0.0483], ["Se", "4f", 0, 0.5, 0.6441]], "relaxed_in": "r²SCAN+rVV10", "starting_structure": "a calculated one, made by putting other elements into a structure from the Materials Project or the Crystallography Open Database and relaxing it with the learned potential PET-OMat", "slab": {"atoms": 80, "thickness_A": 17.1, "surface_cell": {"a": 4.26, "b": 29.91, "gamma": 90.0}}}, "values": {"surface_energy_J_per_m2": 0.49, "ionisation_energy_eV": 5.83, "electron_affinity_eV": 4.85, "ionisation_energy_hse06_eV": 6.11, "electron_affinity_hse06_eV": 4.66, "gap_at_face_eV": 0.87, "filled_surface_states_above_valence_top_eV": 0.11, "tensile_surface_stress_averaged_over_directions_N_per_m": 0.2, "outer_atoms_move_out_from_slab_middle_A": {"Mg": -0.45, "Se": {"least": 0.07, "greatest": 0.32}, "Hg": -0.55}}, "ground_state": {"method": "r²SCAN+rVV10", "program": "dft", "energy_above_hull_meV_per_atom": 32, "magnetic_order": "none"}, "run_times": {"this_property": ["The learned potential PET-OMat, first guess at the structure, which DFT may not use (10 atoms): 12 s on 4 vCPUs (Intel Xeon).", "The learned potential PET-OMat, screening and relaxations of candidate slabs, 3 runs (at most 128 atoms): from 55 s (1 face) to 3.0 min (14 faces) on 16 vCPUs, summing to 5.6 min.", "r²SCAN+rVV10 single point, 11 runs: from 11 s (10 atoms, 112 k-points) to 1.9 min (80 atoms, 10 k-points, cell with vacuum) on 16 vCPUs (AMD EPYC), summing to 7.7 min.", "r²SCAN+rVV10 single point, 2 runs: 27 s (20 atoms, 9 k-points, cell with vacuum) and 49 s (10 atoms, 160 k-points) on 4 vCPUs (AMD EPYC).", "r²SCAN+rVV10 relaxation in a fixed cell, 6 runs (cell with vacuum): from 22 s (20 atoms, 16 k-points, 4 steps) to 2.3 min (80 atoms, 8 k-points, 6 steps) on 16 vCPUs (AMD EPYC), summing to 8.1 min.", "r²SCAN+rVV10 single point with band energies, 3 runs (cell with vacuum): from 69 s (40 atoms, 25 k-points, bands at 20 k-points) to 4.5 min (80 atoms, 7 k-points, bands at 15 k-points) on 16 vCPUs (AMD EPYC), summing to 8.4 min.", "r²SCAN+rVV10 single point with band energies (10 atoms, 81 k-points, bands at 1 k-point): 14 s on 4 vCPUs (AMD EPYC).", "HSE06 single point with band energies (10 atoms, 81 k-points, bands at 1 k-point): 27 s on 16 vCPUs (AMD EPYC).", "HSE06 single point, 3 runs (cell with vacuum): from 41 s (20 atoms, 9 k-points) to 4.0 min (50 atoms, 4 k-points) on 16 vCPUs (AMD EPYC), summing to 7.8 min.", "Together these used 10 vCPU-hours.", "These runs were for 3 cuts of its faces together."]}}